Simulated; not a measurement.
{"material": "amorphous La₀.₈Hf₀.₂O₁.₆ on 4H-SiC", "family": "amorphous insulators on GaN and silicon carbide", "design": {"channel": "4H-SiC", "host": "La", "guest": "Hf", "share": 0.2, "nitrogen": 0}, "what": "one cell of amorphous La₀.₈Hf₀.₂O₁.₆", "formula": "Hf7La28O56", "method": "Quenched from the melt with the learned potential PET-MAD, which also gave the vibrations, and relaxed with its cell in r²SCAN (our DFT code). The gap with vibrations is from one snapshot, so its difference from the gap at rest is noisy. A gap is at Γ. It passes over one filled level for every 20 anions, and up to as many empty ones that are spread over fewer than ten atoms. The optical permittivity is from r²SCAN in VASP.", "check_against_measurements": {"summary": "Barriers for holes were compared with 18 photoemission values from three groups, mostly of simple oxides on GaN. A change of insulator within one group's values was 0.63 eV off, against 1.03 eV for predicting no change, but among the metal oxides alone it was hardly better than predicting no change. Barriers for electrons failed the same check (1.6 eV off, no better than no change), and oxynitrides, the interface's own dipole and the other properties are unchecked.", "properties": {"barrier for holes": {"bar": "missed, with an error in a change of 0.63 eV, where 0.5 was allowed and predicting no change gives 1.03", "least_change_taken_as_resolved": "0.65 eV"}}, "failed": {"barrier for electrons": "an error in a change of 1.63 eV, against a bar of 0.50 and 1.60 for predicting no change"}}, "known_limit": "Against 12 measured cases on GaN and SiC, ten of this method's conduction edges were within about 0.8 eV, as often high as low. MgO's was about 3 eV too low, and that of an oxide of Al and Ti 1.5 eV too high. So a change in the barrier for electrons between insulators was no better than predicting none.", "caveats": ["By our own rule, a cell is partly crystallised if its cations' strongest Bragg peak is over half a perfect crystal's. Glassy ones have 0.15 to 0.4 of it, and some lie between.", "The hybrid's gaps of these glasses can miss those of real films by about 2 eV either way. Silica's is 9.9 eV against a measured 8.9 (Afanas'ev and Stesmans, 2000), and MgO's barriers on GaN are 2.3 eV for holes and 0.1 for electrons, against a measured 1.2 and 2.8 (Supardan and colleagues, 2019)."], "quench_ps": 14.1, "partly_crystallised": false, "density_g_cm3": 6.618, "optical_permittivity_zz": 4.184, "gap_ev": {"r2scan": 3.982, "hse06": 4.992, "dielectric_dependent_pbe0": 5.632, "dielectric_dependent_pbe0_with_vibrations": 5.31}, "cations": {"Hf": {"anions_around": 5.571, "median_bond_angstrom": 2.073}, "La": {"anions_around": 6.5, "median_bond_angstrom": 2.462}}, "largest_force_left_ev_angstrom": 0.051, "structure_from_learned_potential": {"lattice_angstrom": [[11.446, 0.0, 0.0], [0.0, 11.446, 0.0], [0.0, 0.0, 11.446]], "sites_fractional": [["La", 0.4969, 0.5866, 0.3079], ["O", 0.2411, 0.3886, 0.5414], ["La", 0.1859, 0.9956, 0.2915], ["La", 0.825, 0.3207, 0.8467], ["O", 0.2005, 0.8327, 0.1585], ["Hf", 0.6992, 0.3049, 0.3705], ["La", 0.9292, 0.5116, 0.453], ["La", 0.9377, 0.0076, 0.7801], ["O", 0.9426, 0.2045, 0.7234], ["Hf", 0.6751, 0.5977, 0.892], ["O", 0.8459, 0.6715, 0.9429], ["O", 0.6449, 0.2184, 0.7714], ["La", 0.6139, 0.0816, 0.9431], ["La", 0.6436, 0.5273, 0.5994], ["O", 0.0997, 0.969, 0.9082], ["O", 0.5814, 0.2404, 0.2368], ["O", 0.2557, 0.451, 0.8252], ["La", 0.4182, 0.8619, 0.1126], ["O", 0.5267, 0.5052, 0.8701], ["O", 0.3159, 0.0649, 0.151], ["La", 0.1086, 0.322, 0.6817], ["O", 0.251, 0.3061, 0.022], ["Hf", 0.4237, 0.8123, 0.4793], ["O", 0.0786, 0.0235, 0.5858], ["O", 0.562, 0.6983, 0.4975], ["La", 0.2757, 0.5731, 0.6396], ["La", 0.4744, 0.818, 0.8049], ["O", 0.5188, 0.4662, 0.1369], ["La", 0.9352, 0.6286, 0.7429], ["La", 0.4342, 0.3225, 0.8007], ["O", 0.4529, 0.4496, 0.6392], ["Hf", 0.8973, 0.8273, 0.3073], ["O", 0.7764, 0.0434, 0.609], ["La", 0.2488, 0.0936, 0.9469], ["O", 0.646, 0.701, 0.7472], ["O", 0.6013, 0.9718, 0.7598], ["La", 0.1929, 0.657, 0.272], ["La", 0.9031, 0.5214, 0.1179], ["O", 0.7666, 0.4963, 0.766], ["La", 0.7236, 0.83, 0.5944], ["O", 0.5258, 0.9573, 0.5328], ["O", 0.9204, 0.8311, 0.6773], ["O", 0.7866, 0.3722, 0.5044], ["O", 0.4453, 0.1839, 0.6431], ["O", 0.5905, 0.7268, 0.9883], ["O", 0.8154, 0.6415, 0.5546], ["O", 0.0171, 0.319, 0.4965], ["O", 0.5098, 0.2621, 0.9993], ["O", 0.0497, 0.1522, 0.2917], ["O", 0.1258, 0.7129, 0.769], ["La", 0.3857, 0.554, 0.0044], ["Hf", 0.61, 0.1034, 0.6387], ["O", 0.0103, 0.4375, 0.8235], ["La", 0.9021, 0.1514, 0.1507], ["O", 0.3713, 0.6603, 0.173], ["O", 0.3464, 0.7848, 0.6455], ["O", 0.8091, 0.9918, 0.9368], ["O", 0.0508, 0.7942, 0.3788], ["O", 0.2884, 0.1643, 0.4083], ["O", 0.0441, 0.5042, 0.2827], ["O", 0.0715, 0.5847, 0.5773], ["La", 0.9198, 0.1417, 0.4998], ["O", 0.1326, 0.5656, 0.0431], ["O", 0.2405, 0.187, 0.7673], ["O", 0.9902, 0.3368, 0.0413], ["O", 0.4168, 0.9822, 0.9284], ["O", 0.9156, 0.9396, 0.182], ["O", 0.7509, 0.2225, 0.0244], ["O", 0.3361, 0.7419, 0.9415], ["O", 0.2677, 0.9089, 0.4586], ["O", 0.7399, 0.463, 0.0002], ["La", 0.7653, 0.835, 0.0495], ["La", 0.6136, 0.0176, 0.3302], ["O", 0.6088, 0.1852, 0.4722], ["O", 0.7701, 0.8946, 0.3987], ["O", 0.8379, 0.6952, 0.2174], ["La", 0.1507, 0.3275, 0.3501], ["La", 0.2875, 0.0676, 0.5898], ["La", 0.4231, 0.3199, 0.4799], ["La", 0.3866, 0.26, 0.1722], ["Hf", 0.1278, 0.4161, 0.9583], ["O", 0.4746, 0.8544, 0.3116], ["O", 0.3334, 0.4147, 0.3], ["O", 0.3272, 0.6601, 0.4293], ["O", 0.5799, 0.4351, 0.4113], ["Hf", 0.6441, 0.3483, 0.0978], ["O", 0.7982, 0.1564, 0.3248], ["O", 0.615, 0.9635, 0.1248], ["La", 0.1102, 0.8144, 0.5811], ["La", 0.1405, 0.7733, 0.9577], ["O", 0.7735, 0.3909, 0.2273]]}, "structure_after_r2scan": {"lattice_angstrom": [[11.51, -0.052, -0.161], [-0.052, 11.368, 0.058], [-0.161, 0.058, 11.575]], "sites_fractional": [["La", 0.4817, 0.5806, 0.3148], ["O", 0.2395, 0.3005, 0.541], ["La", 0.2101, 0.9955, 0.2881], ["La", 0.8257, 0.3209, 0.8549], ["O", 0.197, 0.8319, 0.1494], ["Hf", 0.7012, 0.3071, 0.3685], ["La", 0.9314, 0.5088, 0.4509], ["La", 0.9303, 0.01, 0.7834], ["O", 0.9423, 0.2102, 0.7296], ["Hf", 0.6762, 0.6001, 0.8863], ["O", 0.8463, 0.6748, 0.9377], ["O", 0.6491, 0.2183, 0.7744], ["La", 0.6146, 0.0849, 0.9477], ["La", 0.643, 0.5277, 0.5969], ["O", 0.1044, 0.9656, 0.8928], ["O", 0.5808, 0.2382, 0.2388], ["O", 0.2553, 0.4589, 0.8335], ["La", 0.4208, 0.8639, 0.1082], ["O", 0.523, 0.5122, 0.8642], ["O", 0.3238, 0.063, 0.1366], ["La", 0.0981, 0.3326, 0.679], ["O", 0.2443, 0.3054, 0.0299], ["Hf", 0.4198, 0.818, 0.481], ["O", 0.0695, 0.0302, 0.59], ["O", 0.5578, 0.7, 0.4857], ["La", 0.2752, 0.584, 0.6579], ["La", 0.4805, 0.8214, 0.8042], ["O", 0.5115, 0.4618, 0.1414], ["La", 0.9347, 0.6268, 0.7414], ["La", 0.4339, 0.3232, 0.7965], ["O", 0.4418, 0.4503, 0.6316], ["Hf", 0.8969, 0.825, 0.3097], ["O", 0.779, 0.043, 0.6146], ["La", 0.2511, 0.0942, 0.944], ["O", 0.6451, 0.7002, 0.7387], ["O", 0.6129, 0.973, 0.7691], ["La", 0.1899, 0.6572, 0.2638], ["La", 0.9022, 0.5196, 0.1192], ["O", 0.7636, 0.4952, 0.7667], ["La", 0.7245, 0.8291, 0.5894], ["O", 0.5409, 0.9489, 0.5385], ["O", 0.9205, 0.8319, 0.6816], ["O", 0.788, 0.3723, 0.5035], ["O", 0.4505, 0.1769, 0.6464], ["O", 0.5957, 0.7308, 0.9778], ["O", 0.8188, 0.6376, 0.5562], ["O", 0.012, 0.3167, 0.4872], ["O", 0.5088, 0.2648, 0.9971], ["O", 0.062, 0.1415, 0.2833], ["O", 0.131, 0.7121, 0.7571], ["La", 0.3886, 0.5541, 0.0014], ["Hf", 0.6133, 0.1007, 0.6438], ["O", 0.0063, 0.4406, 0.8304], ["La", 0.9012, 0.1438, 0.1488], ["O", 0.3725, 0.6642, 0.1686], ["O", 0.3554, 0.7741, 0.6461], ["O", 0.8204, 0.0072, 0.9529], ["O", 0.0472, 0.7829, 0.3862], ["O", 0.3133, 0.1651, 0.3641], ["O", 0.0428, 0.5021, 0.2827], ["O", 0.0754, 0.5415, 0.5946], ["La", 0.911, 0.1412, 0.5008], ["O", 0.1278, 0.5661, 0.0456], ["O", 0.2443, 0.2004, 0.7736], ["O", 0.9867, 0.3358, 0.0416], ["O", 0.421, 0.9847, 0.9243], ["O", 0.9148, 0.9353, 0.1848], ["O", 0.7477, 0.2271, 0.0331], ["O", 0.3369, 0.7421, 0.9339], ["O", 0.2665, 0.9237, 0.4797], ["O", 0.7323, 0.4668, 0.0017], ["La", 0.7703, 0.8355, 0.0487], ["La", 0.6108, 0.02, 0.3312], ["O", 0.6142, 0.1841, 0.4753], ["O", 0.7741, 0.8964, 0.3981], ["O", 0.8396, 0.6959, 0.2143], ["La", 0.1501, 0.318, 0.3485], ["La", 0.27, 0.0984, 0.5905], ["La", 0.4315, 0.3098, 0.4759], ["La", 0.3845, 0.2609, 0.177], ["Hf", 0.1246, 0.4162, 0.9625], ["O", 0.445, 0.884, 0.3156], ["O", 0.3311, 0.4226, 0.3138], ["O", 0.3174, 0.6726, 0.4248], ["O", 0.5819, 0.4333, 0.4125], ["Hf", 0.6401, 0.351, 0.0995], ["O", 0.7995, 0.1595, 0.3237], ["O", 0.6181, 0.9572, 0.1295], ["La", 0.1076, 0.8287, 0.582], ["La", 0.143, 0.7725, 0.9507], ["O", 0.7688, 0.399, 0.2309]]}, "run_times": ["r²SCAN and HSE06 on the channel's crystal in our DFT code (8 atoms): 8 s on 16 vCPUs (Intel Xeon).", "melt, quench and vibrations of the glass with PET-MAD, 6 runs (91 atoms): 1,328 to 1,493 s each on 4 vCPUs (AMD EPYC).", "r²SCAN relaxation of the glass in our DFT code, 6 runs (91 atoms): 168 to 348 s each on 16 vCPUs (AMD EPYC, Intel Xeon).", "levels of the glass in our DFT code, once with HSE06 and twice with dielectric-dependent PBE0, 6 runs (91 atoms): 283 to 843 s each on 16 vCPUs (AMD EPYC, Intel Xeon).", "melt and quench of the insulator on the channel with PET-MAD, 10 runs (271 atoms): 712 to 1,707 s each on 16 vCPUs (AMD EPYC, Intel Xeon).", "r²SCAN relaxation of the stack in our DFT code, 10 runs (367 atoms): 239 to 702 s each on 16 vCPUs (AMD EPYC, Intel Xeon)."]}